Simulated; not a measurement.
{"formula": "AgVF6", "space_group": "P4_2/mcm", "property": "Seebeck coefficient against doping and temperature", "of": {"carriers": "holes"}, "method": {"name": "Boltzmann equation at a constant relaxation time, on r²SCAN's bands with spin–orbit coupling", "program": "The DFT code and BoltzTraP2 26.3.1", "known_error": "In our only tests with gaps over 1 eV in r²SCAN, on three oxides and TiCoSb, whose gaps reach 2.2 eV, it fell short of all 14 measured coefficients, typically by a third. Our checks add no k-points between the lines that a note describes, so a value can occasionally be off by several times what they show, above all where many bands cross near an edge, as in a supercell."}, "notes": ["Each mass is that of one parabolic band with as many holes and the same conductivity or Seebeck coefficient. Those are of the holes alone, and count the undoped crystal's own among them.", "The values without an axis are for grains of all orientations side by side.", "While one sign of carrier conducts, the coefficient depends on how the relaxation time changes with energy, and not on its length. The second set of values has scattering in proportion to the density of states, which in doped crystals missed measurements by more, nearly always falling short, and sometimes had the wrong sign.", "Doping only moves the Fermi level in the static crystal's bands, which is crude at 10²¹ per cm³. Phonon drag and polarons are left out, and whether the crystal can be so doped or so heated isn't calculated.", "The remaining notes are on the crystal's structure and ground state.", "r²SCAN puts Cu's and Ag's filled d levels too high, so such a compound's gap is typically 1 to 2 eV too narrow, and can close."], "caution": "Some of these results are doubtful; see the notes after them.", "structure": {"cell": {"a": 4.79, "c": 9.139}, "sites": [["Ag", "2b", 0, 0, 0.25], ["V", "2c", 0.5, 0.5, 0], ["F", "4i", 0.236, 0.236, 0], ["F", "8o", 0.3128, 0.3128, 0.3624]], "relaxed_in": "r²SCAN", "starting_structure": "a guess, made by putting other elements into another crystal's structure, and relaxing or resizing it with learned potentials"}, "values": {"net_doping_per_cm3": [1e+18, 1e+19, 1e+20, 1e+21], "seebeck_coefficient_microvolt_per_K": {"300 K": [742, 544, 349, 168], "600 K": [817, 619, 420, 223], "900 K": [580, 630, 453, 255]}, "seebeck_coefficient_with_scattering_by_density_of_states_microvolt_per_K": {"300 K": [609, 411, 217, 54], "600 K": [737, 539, 341, 151], "900 K": [651, 588, 399, 203]}, "seebeck_coefficient_by_axis_microvolt_per_K": {"a": {"300 K": [734, 536, 342, 162], "600 K": [813, 615, 416, 219], "900 K": [615, 631, 450, 252]}, "c": {"300 K": [759, 561, 366, 181], "600 K": [826, 628, 429, 231], "900 K": [516, 629, 460, 261]}}, "conductivity_over_relaxation_time_1e18_per_ohm_m_s": {"300 K": [0.0053, 0.053, 0.51, 4.2], "600 K": [0.0026, 0.026, 0.26, 2.3], "900 K": [0.0057, 0.018, 0.16, 1.5]}, "conductivity_over_relaxation_time_by_axis_1e18_per_ohm_m_s": {"a": {"300 K": [0.0057, 0.056, 0.55, 4.4], "600 K": [0.0027, 0.026, 0.26, 2.4], "900 K": [0.0056, 0.018, 0.16, 1.5]}, "c": {"300 K": [0.0045, 0.045, 0.45, 3.9], "600 K": [0.0025, 0.025, 0.24, 2.3], "900 K": [0.006, 0.017, 0.16, 1.5]}}, "undoped_seebeck_coefficient_microvolt_per_K": {"600 K": 799, "900 K": 529}, "undoped_seebeck_coefficient_with_scattering_by_density_of_states_microvolt_per_K": {"600 K": 979, "900 K": 647}, "undoped_seebeck_coefficient_by_axis_microvolt_per_K": {"a": {"600 K": 880, "900 K": 576}, "c": {"600 K": 645, "900 K": 442}}, "undoped_conductivity_over_relaxation_time_1e18_per_ohm_m_s": {"600 K": 7.6e-05, "900 K": 0.005}, "undoped_conductivity_over_relaxation_time_by_axis_1e18_per_ohm_m_s": {"a": {"600 K": 7.4e-05, "900 K": 0.0048}, "c": {"600 K": 7.9e-05, "900 K": 0.0053}}, "undoped_carriers_of_each_sign_per_cm3": {"600 K": 2.5e+16, "900 K": 2.6e+18}, "fermi_level_below_the_valence_band_top_eV": {"300 K": [-0.15, -0.09, -0.03, 0.04], "600 K": [-0.39, -0.27, -0.15, -0.02], "900 K": [-0.55, -0.46, -0.28, -0.1]}, "conductivity_mass_in_electron_masses": {"300 K": [5.3, 5.3, 5.5, 6.7], "600 K": [11, 11, 11, 12], "900 K": [17, 17, 17, 18]}, "seebeck_mass_in_electron_masses": {"300 K": [6.8, 6.8, 7.0, 7.2], "600 K": [6.1, 6.1, 6.1, 5.9], "900 K": [5.3, 5.3, 5.3, 5.1]}, "highest_power_factor_over_relaxation_time_1e10_W_per_m_K2_s": {"300 K": 12, "600 K": 12, "900 K": 9.9}, "doping_at_that_power_factor_per_cm3": {"300 K": 8e+20, "600 K": 1e+21, "900 K": 1e+21}, "seebeck_coefficient_at_that_power_factor_microvolt_per_K": {"300 K": 183, "600 K": 223, "900 K": 255}, "gap_of_these_bands_eV": 1.23}, "ground_state": {"method": "r²SCAN", "program": "dft", "energy_above_hull_meV_per_atom": 7, "magnetic_order": "none"}, "notes_on_the_results": {"notes": ["The undoped crystal's own electrons and holes change the coefficient by 10 μV/K or more up to 10¹⁹ per cm³ at 900 K, and the second set's often at heavier doping and lower temperature too. Those values hang on the gap, and on giving electrons and holes the same relaxation time. r²SCAN usually makes a gap too narrow. HSE06 gives these bands a gap of 2.40 eV.", "The holes are so heavy that they may hop rather than move in bands, which the calculation assumes.", "The bands have a gap of 1.23 eV, against a gap of 1.33 eV without spin–orbit coupling.", "Within 0.3 eV of their top, the valence bands have maxima at M (one valley), at a point near k = (0.29, 0.29, 0.5) (4 valleys, 0.04 eV lower), at X (2 valleys, 0.05 eV lower), at Γ (one valley, 0.06 eV lower) and further off at other points. Here k is in the reciprocal axes of the conventional cell. Valleys with a barrier of under 15 meV between them count as one. Where two bands cross, the interpolation can make the crossing look like a valley.", "The sums count the calculated bands' states within 1.2 eV of the band edges, with BoltzTraP2's limit on the Fermi function's argument (fd._FD_XMAX) set to 60. For the second set, our script finds the mean squared velocity at each energy in bins of 0.005 meV, on up to eight randomly shifted k-meshes.", "BoltzTraP2 interpolated the bands from 140 k-points that symmetry leaves distinct, and misses further points near the edges by about 1 meV. The crystal's lattice planes lie up to 9.1 Å apart, so each k-point near a band edge was put on a line of 12 across the zone, at right angles to those planes. As a check, the sums were repeated with lines of half as many, and with a Fourier series that is smoother from one line to the next, each time with other random shifts. That changes the given tables of Seebeck coefficients and conductivities by 2% or less, with a coefficient's size taken as at least 86 μV/K and at most 500.", "The undoped values hang on the gap, and the coefficient above all on the assumption that electrons and holes have the same relaxation time. At 600 K they hold only for a perfect crystal, since a real one's defects can outnumber so few carriers. At 300 K so few carriers cross the gap that they aren't given.", "The highest power factor is sought among the dopings of 10¹⁷ to 10²¹ per cm³ that give the coefficient the carriers' own sign, and leave the Fermi level within 0.5 eV of the gap. At 600 and 900 K it is still rising at one of those limits.", "The remaining notes are on the crystal's structure and ground state.", "The crystal lies 7 meV per atom above another structure of this formula, one from Alexandria in space group R-3."]}, "run_times": {"this_property": ["r²SCAN+SOC single point with band energies, 2 runs (16 atoms, 75 k-points): 15 s (bands at 35 k-points) and 39 s (bands at 30 k-points) on 16 vCPUs (Intel Xeon).", "r²SCAN+SOC single point with band energies (16 atoms, 75 k-points, bands at 109 k-points): 4.1 min on 4 vCPUs (Intel Xeon).", "BoltzTraP2, band interpolation and Boltzmann transport, 3 runs (16 atoms, 16 bands): from 11 s (77 irreducible k-points) to 12 s (140 irreducible k-points) on 4 vCPUs (AMD EPYC), summing to 34 s.", "BoltzTraP2, band interpolation and search for valleys (16 atoms, 16 bands, 37 irreducible k-points): 3 s on 4 vCPUs (AMD EPYC).", "Together these used 33 vCPU-minutes."]}}